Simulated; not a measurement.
{"formula": "ZrMnRuRh", "space_group": "F-43m", "property": "magnetic ground state among collinear orders", "method": {"name": "r²SCAN", "program": "dft", "known_error": "On metals of V to Ni other than oxides and halides in our tests, it told rightly whether a magnet has a net moment or is an antiferromagnet in 82 of 96, made strong magnets' net moments 14% too large on average, and gave moments to 13 of 22 that have no magnetic order. Its competing phases and elements may have used any of our builds. Put on one zero, their energies agreed within 0.13 meV per atom in nine of ten, but about one magnetic run in fifty ended in another state."}, "notes": ["The moments are spins alone, and a site's is that within a sphere whose radius is about 0.4 of its atom's shortest bond.", "The polarisation is averaged over about 0.1 eV.", "Moments that are too large can reverse the polarisation's sign, as they do in iron.", "In our tests r²SCAN made most magnetic metals' net moments too large, a few by over half. A weak moment can be several times too large, and even a large one may not be real."], "caution": "Some of these results are doubtful; see the notes after them.", "values": {"magnetic_order": "ferromagnetic", "kind_of_order_is_decided_in_this_method": true, "net_moment_μB_per_formula_unit": 4.43, "magnetisation_T": 0.82, "site_moments_μB": {"Zr": -0.11, "Mn": 3.94, "Ru": 0.39, "Rh": 0.37}, "spin_polarisation_at_fermi_level_percent": 70, "list_of_orders": [{"order": "parallel spins", "energy_meV_per_magnetic_atom": 0}, {"order": "spins opposed in 1/4 of the Mn–Mn pairs at 4.46 Å and half at 6.31 Å", "energy_meV_per_magnetic_atom": 8.0}, {"order": "spins opposed in half of the Mn–Mn pairs at 4.46 Å and all at 6.31 Å", "energy_meV_per_magnetic_atom": 22}, {"order": "spins opposed in 2/3 of the Mn–Mn pairs at 4.46 Å and 1/3 at 6.31 Å", "energy_meV_per_magnetic_atom": 59}]}, "structure": {"cell": {"a": 6.307}, "sites": [["Zr", "4a", 0, 0, 0], ["Mn", "4b", 0.5, 0.5, 0.5], ["Ru", "4c", 0.25, 0.25, 0.25], ["Rh", "4d", 0.75, 0.75, 0.75]], "relaxed_in": "r²SCAN", "starting_structure": "a calculated one from the Alexandria database"}, "ground_state": {"method": "r²SCAN", "program": "dft", "energy_above_hull_meV_per_atom": 30}, "notes_on_the_results": {"notes": ["By their coarse meshes of k-points, the list's energies can be several meV off.", "This is the lowest state found from six collinear starts. The list's distances and energies, per Mn, are from rougher runs with fewer k-points, on the structure relaxed from parallel spins. With the two compared states relaxed and with the full k-points, the best other state lies 4.1 meV per Mn higher. The best other state turns over less often than the simplest orders do, as with two layers up and two down, or unevenly, as with one spin in four. Against parallel spins, the lowest of the simplest lies at +23 meV per Mn with the full k-points. The list leaves out further states, from +87 up."]}}